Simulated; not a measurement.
{"formula": "BaV2TeO8", "space_group": "P2_1/c", "property": "point defect", "of": {"defect": "Te on Ba's site"}, "method": {"name": "HSE06 supercell at one k-point, with the atoms held where r²SCAN left them after a search in PBEsol, and corrected for its size", "program": "VASP 6.6.1, with our DFT code for the band gap and the permittivities, and pydefect 0.10.1 for the correction"}, "notes": ["Charges from +4 to −2 were calculated, in a supercell of 96 atoms whose images lie 11.2 Å apart. There, at one mean-value k-point, away from Γ, VASP relaxed 29 defect structures with PBEsol, and then, with r²SCAN, the best at each charge that the defect held. A relaxation stops, often at its first step in the second functional, once it is predicted to gain under 4 meV more in the first or 8 meV in the second, and that gain is counted. One that runs out of steps may have up to 50 meV left. The size correction (after Kumagai and Oba) uses a static permittivity of 8 to 21 by axis.", "Only the nearest neighbours are listed, so longer bonds may be left out.", "In such a compound of V, HSE06's gap may be too wide as well as too narrow, and the levels' depths err with it.", "The remaining notes are on the crystal's structure and ground state.", "In our tests on thirteen oxides of pentavalent V, the gap in r²SCAN was from 13% narrower than the measured one to 30% wider, and more often wider."], "caution": "Some of these results are doubtful; see the notes after them.", "structure": {"cell": {"a": 9.675, "b": 5.625, "c": 14.302, "beta": 111.8}, "sites": [["Ba", "4e", 0.2533, 0.1867, 0.161], ["V", "4e", 0.0185, 0.1508, 0.3649], ["V", "4e", 0.494, 0.1595, 0.4124], ["Te", "4e", 0.2161, 0.6666, 0.4079], ["O", "4e", 0.0674, 0.1277, 0.2662], ["O", "4e", 0.0749, 0.6202, 0.937], ["O", "4e", 0.1043, 0.0994, 0.941], ["O", "4e", 0.1638, 0.6712, 0.1733], ["O", "4e", 0.3457, 0.6126, 0.5439], ["O", "4e", 0.3626, 0.1372, 0.8595], ["O", "4e", 0.3737, 0.543, 0.9543], ["O", "4e", 0.487, -0.0103, 0.6807]], "relaxed_in": "r²SCAN", "starting_structure": "a measured one from the Crystallography Open Database"}, "values": {"host_band_gap_eV": 3.88, "stable_charges": null, "transition_levels": [{"charges": "+4/+2", "above_valence_band_eV": 1.06, "below_conduction_band_eV": 2.82}, {"charges": "+2/+1", "above_valence_band_eV": 1.67, "below_conduction_band_eV": 2.21}, {"charges": "+1/-1", "above_valence_band_eV": null, "below_conduction_band_eV": null}]}, "ground_state": {"method": "r²SCAN", "program": "our DFT code", "energy_above_hull_meV_per_atom": 3, "magnetic_order": "none"}, "notes_on_the_results": {"notes": ["From another starting structure this defect rearranged the whole cell, so a lower form exists, its energies are upper limits, and its levels may be wrong.", "VASP then ran HSE06 on eight of the defect's structures and on the perfect cell, with the atoms held. Those are the states that were stable in r²SCAN or might become so, and the hybrid hasn't tested any other charge. The valence-band top is the perfect cell's highest level, moved by r²SCAN's step from its k-point to the true top, and the gap of 3.9 eV is HSE06's by our DFT code. These values leave out spin–orbit coupling, which hardly changes the ground state's gap.", "The study in r²SCAN has these doubts. At a charge of −1, but for the move of the conduction-band bottom to HSE06's, electrons are bound hardly more deeply than in the perfect crystal, if at all, and may lie on the host. So that charge isn't counted. The closed shell at a charge of 0 came out unstable beside a stable open one, from whose structure it wasn't started. So a lower form or spin of it may have been missed, and its energy and levels aren't settled. That charge may be the lowest in mid-gap, so the energy there isn't settled. Whether a charge more negative than 0 is stable isn't known, since that turns on an energy that this method can't give. The hybrid ran only on its structures, so a level beside a charge of 0 and −1 isn't settled here either.", "As the Fermi level rises through the gap, the defect's charge seems to go from +4 to +2, then +1, then −1. (+4/+2) lies 1.06 eV above the valence-band top and 2.82 eV below the conduction-band bottom. It takes more than one electron at once (negative U), and there the charge +3 lies 0.69 eV higher. (+2/+1) lies 1.67 eV above the valence-band top and 2.21 eV below the conduction-band bottom. (+1/−1) isn't settled, and came out 2.71 eV above the valence-band top and 1.17 eV below the conduction-band bottom. It takes more than one electron at once (negative U), and there the charge 0 lies 0.59 eV higher.", "Counting from the valence-band top, the study from r²SCAN's energies, in the same gap, has (+4/+2) at 1.04 eV; (+2/+1) at 2.04 eV; (+1/−1) at 2.58 eV; (−1/−2) at 3.39 eV. Not all of that study's levels are settled.", "At a charge of +4, it has 4 O at 1.90 to 2.11 Å, where Ba had 9 O at 2.75 to 3.15 Å (of which 5 O are now 3.12 to 3.84 Å away), and lies 0.8 Å off the site, and one O atom has moved 1.1 Å off its site. At a charge of +2, it has 5 O at 1.89 to 3.04 Å, where Ba had 9 O at 2.75 to 3.15 Å (of which 4 O are now 3.42 to 3.71 Å away), and lies 0.8 Å off the site. At a charge of +1, with one unpaired electron and 87% of the atoms' spin on one V, it has 5 O at 1.85 to 2.96 Å, where Ba had 9 O at 2.75 to 3.15 Å (of which 4 O are now 3.49 to 3.75 Å away), and lies 0.9 Å off the site. At a charge of −1, with one unpaired electron and 87% of the atoms' spin on one V, it has 5 O at 1.92 to 3.28 Å, where Ba had 9 O at 2.75 to 3.15 Å (of which 4 O are now 3.38 to 3.65 Å away), and lies 0.7 Å off the site, and 4 O atoms have moved 0.6 to 0.8 Å off their sites.", "At a charge of +4, HSE06 leaves a force of 0.9 eV/Å, net of any in the perfect cell, on an atom, so that state might gain up to some tenths of an eV by relaxing."], "on_the_method": {"known_error": "This sort of defect wasn't checked systematically, but donors' levels deeper than 0.1 eV were 0.3 eV from measured ones on average, and anion vacancies' 0.5 eV."}}, "run_times": {"this_property": ["Our DFT code, r²SCAN single point (48 atoms, 12 k-points): 24 s on 4 vCPUs (AMD EPYC).", "Our DFT code, HSE06 single point with band energies (48 atoms, 12 k-points, bands at 1 k-point): 4.2 min on 32 vCPUs (AMD EPYC).", "Our DFT code, r²SCAN single point with band energies (48 atoms, 30 k-points, bands at 4 k-points): 15 s on 16 vCPUs (AMD EPYC).", "Our DFT code, r²SCAN DFPT Γ-point phonons, permittivity and Born charges with their ground state (48 atoms, 24 k-points, further k-points of its own for the field's response): 4.9 min on 16 vCPUs (AMD EPYC).", "pydefect, finite-size charge corrections, 43 runs: 2 to 9 s each on 4 vCPUs, summing to 2.0 min.", "Its runs, timed or not, include those on the perfect crystal, and the semilocal search for the defect's structures."]}}